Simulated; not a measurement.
{"series": "C between the atoms in InP, at each charge, as a scatterer of heat", "what_changes": "the charge", "about": "These values are gathered from the members' own records, and the series may have further members that aren't given here. A pair of members is compared in the methods that have both. The methods disagree on it if two put it in opposite orders, each by more than any stated margin, and it's otherwise too close to tell if one is within that margin. Signs are counted likewise. A percentage is null where the mean size is within the margin. Agreement between methods doesn't show that they're right.", "quantities": [{"quantity": "the thermal resistivity that 1e20 defects per cm³ add at 300 K, in m K/kW", "methods_and_checks": ["Each value is from VASP's force constants in that method, our T-matrix for one defect, and phono3py's Boltzmann equation, with our own sum over the three lowest branches. HSE06 and PBEsol take part of their force constants from r²SCAN, so the three aren't independent. Scattering by free carriers is left out, and for dopants that give them the measured added resistivity is typically four times r²SCAN's. For other impurities r²SCAN's is typically off by a factor of 1.6, either way. Both missed our pass mark of 1.5. Defects nearly always lower the conductivity, so the tally of signs says little here."], "members": [{"member": "a charge of +2", "r²SCAN": 52.1, "HSE06": 45.4, "PBEsol": 58.1}, {"member": "a charge of 0", "note": "It's rough in r²SCAN and HSE06, for a reason that its own record gives.", "r²SCAN": 27.3, "HSE06": 24.4, "PBEsol": 30.5}], "agreement": {"all methods": {"on_each_member's_sign": {"agree": 2, "disagree": 0}, "on_each_pair's_order": {"agree": 1, "disagree": 0}}, "HSE06 against r²SCAN": {"on_each_member's_sign": {"agree": 2, "disagree": 0}, "on_each_pair's_order": {"agree": 1, "disagree": 0}, "mean_difference": -4.8, "mean_absolute_difference_as_percent_of_the_mean_size": 12.1, "mean_absolute_difference_in_changes_between_members_as_percent_of_their_mean_size": 15.3}, "PBEsol against r²SCAN": {"on_each_member's_sign": {"agree": 2, "disagree": 0}, "on_each_pair's_order": {"agree": 1, "disagree": 0}, "mean_difference": 4.6, "mean_absolute_difference_as_percent_of_the_mean_size": 11.6, "mean_absolute_difference_in_changes_between_members_as_percent_of_their_mean_size": 11.3}}}, {"quantity": "the fall in the conductivity, as a mean over directions, at 300 K with 1e20 defects per cm³, in per cent", "methods_and_checks": ["Each value is from VASP's force constants in that method, our T-matrix for one defect, and phono3py's Boltzmann equation, with our own sum over the three lowest branches. HSE06 and PBEsol take part of their force constants from r²SCAN, so the three aren't independent. Scattering by free carriers is left out, and for dopants that give them the measured added resistivity is typically four times r²SCAN's. For other impurities r²SCAN's is typically off by a factor of 1.6, either way. Both missed our pass mark of 1.5. Defects nearly always lower the conductivity, so the tally of signs says little here."], "members": [{"member": "a charge of +2", "r²SCAN": 76.8, "HSE06": 76.1, "PBEsol": 75.3}, {"member": "a charge of 0", "note": "It's rough in r²SCAN and HSE06, for a reason that its own record gives.", "r²SCAN": 63.4, "HSE06": 63.1, "PBEsol": 61.5}], "agreement": {"margin": 1.0, "all methods": {"on_each_member's_sign": {"agree": 2, "disagree": 0}, "on_each_pair's_order": {"agree": 1, "disagree": 0}}, "HSE06 against r²SCAN": {"on_each_member's_sign": {"agree": 2, "disagree": 0}, "on_each_pair's_order": {"agree": 1, "disagree": 0}, "mean_difference": -0.5, "mean_absolute_difference_as_percent_of_the_mean_size": 0.7, "mean_absolute_difference_in_changes_between_members_as_percent_of_their_mean_size": 3.0}, "PBEsol against r²SCAN": {"on_each_member's_sign": {"agree": 2, "disagree": 0}, "on_each_pair's_order": {"agree": 1, "disagree": 0}, "mean_difference": -1.7, "mean_absolute_difference_as_percent_of_the_mean_size": 2.4, "mean_absolute_difference_in_changes_between_members_as_percent_of_their_mean_size": 3.0}}}]}